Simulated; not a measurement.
{"property": "core-level binding energies and their shifts (XPS)", "surface": "β-Si₃N₄(0001) with 6.0 NH₂ and 6.0 NH per nm²", "species": "Si(nPr)(OMe)3 (trimethoxy(propyl)silane), adsorbed whole. No atom of it is within bonding distance of the surface. It accepts 3 hydrogen bonds.", "structure_from": "r²SCAN+rVV10 in our DFT code relaxed it, after a search with a learned potential. It's the lowest structure found in which the adsorbate stays whole, and its reactions, which may lead lower, weren't searched for. In that functional it lies at -0.77 eV from the clean slab and the free adsorbate.", "series": ["Core levels after adsorption of Si(nPr)(OMe)3 on the metals, nitrides and oxides that meet in selective deposition, changing the surface"], "slab": "The slab was cut from the bulk crystal, with five atomic planes. Its lowest layers are held at the bulk's places, and their cut bonds are capped with H. Its top was annealed with the learned potential PET-MAD-S 1.6, and r²SCAN+rVV10 then chose among several forms. Here its cell has 46 Si, 69 N, 61 H, 6 C and 3 O in all, on 1.50 nm², which makes 0.67 of the added species per nm². The crystal's own narrow channels run straight through the slab, to its held back.", "definition": "A binding energy is the energy that takes one electron out of that atom's core shell, with the other electrons relaxed and the nuclei held, as in the main line of an X-ray photoelectron spectrum (XPS). It counts from the clean face's vacuum level, with the substrate's own lines held where they are on the clean face, as spectra are aligned in practice. A measured spectrum counts from the sample's Fermi level, and so lies several eV lower, so it's the distances between the lines here, the substrate's included, that compare with one. A shift is this line less the other, so that a positive one is a higher binding energy. Its initial-state part is the change in the depth of the shell's Kohn–Sham level without a hole, and its final-state part is the rest, which is negative where the hole is better screened. Satellites, multiplets and vibrations are left out.", "method": "Plane-wave PAW DFT in VASP 6.6.1, in r²SCAN, HSE06 and PBEsol, all on that one structure, with a cutoff of 450 eV, real-space projectors, Gaussian smearing of 0.05 eV, the Γ point, and the Coulomb kernel cut off across the vacuum. The PAW files are Si_GW, N_GW, H, C and O. Each energy is the difference of two self-consistent total energies, with and without the hole (ΔSCF). The hole is spherical and has no spin, and the rest of the core is frozen. The runs have no spin. The electron leaves the slab. Our own classical correction turns the thin slab, with a hole in every cell, into a thick solid with one hole. It treats the hole as a charge in a layered dielectric (after Komsa and Pasquarello, Phys. Rev. Lett. 110, 095505, 2013), whose permittivity is the slab's own answer to a field in r²SCAN. With a hole the bands' fillings are held, with few or no empty bands, so VASP's warnings of too few bands and of their order are expected. The energy is minimised until a step gains under 3 meV, or for at most 16 steps (twice, if those still gain over 30), in PBEsol from the ground state's orbitals, and then in each other functional from the last one's. That aims at the state which grows out of the ground state, though where the hole pulls an empty level down, electrons can drift into it. Charges are Bader's, from critic2, and count the hole's own. They're only a rough guide to a shift, since a hole makes its atom's basin swell, and the border between two atoms of one element moves easily. So a species' gain of Bader electrons overstates what the hole draws from the slab, most of all where its atom is bonded to the surface. A bond here is a distance within about 0.4 Å of the sum of two covalent radii.", "scale": "The calculation gives only differences, so each functional is made to match one measured line of each element, which no shift depends on: Si 2p3/2 at 107.1 eV in SiH4 gas (our estimate from the 107.3 eV that Ozaki et al., 2016 give for Si 2p, which we take for the doublet's centre); O 1s at 539.9 eV in H2O gas (as given by Ozaki et al., 2016); C 1s at 290.84 eV in CH4 gas (as given by Wang and Chong, 2025); N 1s at 405.52 eV in NH3 gas (as given by Jana and Herbert, 2023).", "known_errors": "Our lab check was on OH, water and small molecules on oxides, half of them on TiO₂. r²SCAN missed 14 measured shifts between two lines of one element in one sample by 0.30 eV on average, or 11% of their mean size (HSE06 by 0.31 eV and PBEsol by 0.29 eV), and by 1.1 at most, and had the right sign in 14 of the 14 of 0.2 eV or more. It missed 4 distances between lines of unlike elements by 0.34 eV on average, or 0.16% (HSE06 by 0.26 eV and PBEsol by 0.53 eV), and by 0.5 at most. That met our own marks. It had no case like this one, with such a species on this sort of substrate, so these values' errors may be larger. On the molecules by which we chose the PAW files, r²SCAN's shifts differed on average from those of all-electron PySCF, whose whole core relaxes, by 0.18 eV for Si (7%; 6 molecules; 0.11 eV in the final-state part alone), 0.03 eV for O (2%; 8 molecules; 0.05 eV in the final-state part alone), 0.05 eV for C (1%; 10 molecules; 0.03 eV in the final-state part alone) and 0.04 eV for N (1%; 8 molecules; 0.02 eV in the final-state part alone). In tests on a few insulators and semiconductors, a line moved by 0.03 eV on average and 0.16 at most with the holes twice as far apart, at the same coverage (21 holes, in PBEsol); by 0.03 eV on average and 0.10 at most with a thicker slab (9 holes, in PBEsol); by 0.01 eV on average and 0.08 at most with a finer k-mesh (15 holes, in PBEsol); by 0.03 eV on average and 0.13 at most with a cutoff of 600 eV and exact projectors (9 holes, in r²SCAN). Between our thin slabs of one compound, the distance of the substrate's own lines from each other varies by up to about 0.4 eV (0.7 in SrTiO₃). No shift of a surface species from a free molecule was checked against measurements, and such a one also has the error of the face's vacuum level. The lines are for this coverage, and include the field of the species in the other cells. In three PBEsol tests outside metals, a quarter of the coverage moved a line by 0.14 to 0.37 eV, or 14 to 27% of the species' change to the vacuum level. A line also depends on its structure: bonds 0.02 Å shorter moved one molecule's Hf 4f by 0.22 eV.", "substrate": {"about": "Its own lines are of a hole on one atom near the clean slab's middle, which is only 4 Å under its outermost atoms, moved by their initial-state shifts to the mean of that element's atoms there.", "binding_energy_eV": {"Si 2p3/2": {"r²SCAN": 104.67, "HSE06": 104.68, "PBEsol": 104.55}, "N 1s": {"r²SCAN": 400.42, "HSE06": 400.44, "PBEsol": 400.55}}, "standard_deviation_of_those_atoms'_levels_in_r²SCAN_eV": {"Si": 0.05, "N": 0.1}, "electronic_permittivity_in_the_slab's_middle_in_r²SCAN": 4.1, "change_of_the_vacuum_level_from_the_clean_face's_in_r²SCAN_eV": -0.3}, "lines": [{"line": "Si 2p3/2", "atom": "Si1", "which_is": "Si in Si(nPr)(OMe)3 (which has no bond to the surface), bonded to 3 O and C", "atoms_like_it_with_itself": 1, "bond_lengths_ang": {"O": [1.63, 1.64, 1.64], "C": [1.85]}, "height_over_the_clean_face's_outermost_heavy_atom_ang": 3.3, "binding_energy_eV": {"r²SCAN": 106.65, "HSE06": 106.68, "PBEsol": 106.51}, "shifts": [{"from": "the substrate's own line", "eV": {"r²SCAN": 1.98, "HSE06": 2.0, "PBEsol": 1.96}, "initial-state_part_in_r²SCAN_eV": 1.1, "final-state_part_in_r²SCAN_eV": 0.88}, {"from": "free Si(nPr)(OMe)3's Si bonded to 3 O and C", "eV": {"r²SCAN": -0.48, "HSE06": -0.49, "PBEsol": -0.52}, "initial-state_part_in_r²SCAN_eV": 0.31, "final-state_part_in_r²SCAN_eV": -0.79}], "in_r²SCAN": {"bader_charge_without_and_with_the_hole_e": [3.09, 2.92], "species'_gain_of_bader_electrons_with_the_hole": 0.05, "correction_for_the_hole's_images_already_included_eV": 2.62}}, {"line": "O 1s", "atom": "O2", "which_is": "O in Si(nPr)(OMe)3 (which has no bond to the surface), bonded to C and Si", "atoms_like_it_with_itself": 3, "bond_lengths_ang": {"C": [1.42], "Si": [1.64]}, "height_over_the_clean_face's_outermost_heavy_atom_ang": 4.8, "binding_energy_eV": {"r²SCAN": 537.4, "HSE06": 537.37, "PBEsol": 537.44}, "shifts": [{"from": "free Si(nPr)(OMe)3's O bonded to C and Si", "eV": {"r²SCAN": -0.39, "HSE06": -0.39, "PBEsol": -0.45}, "initial-state_part_in_r²SCAN_eV": 0.34, "final-state_part_in_r²SCAN_eV": -0.73}], "in_r²SCAN": {"bader_charge_without_and_with_the_hole_e": [-1.4, -0.78], "species'_gain_of_bader_electrons_with_the_hole": 0.05, "range_of_the_like_atoms'_initial-state_shifts_from_this_one_eV": [-0.05, 0.07], "correction_for_the_hole's_images_already_included_eV": 2.77}}, {"line": "C 1s", "atom": "C3", "which_is": "C in Si(nPr)(OMe)3 (which has no bond to the surface), bonded to 3 H and O", "atoms_like_it_with_itself": 3, "bond_lengths_ang": {"H": [1.09, 1.09, 1.09], "O": [1.42]}, "height_over_the_clean_face's_outermost_heavy_atom_ang": 2.7, "binding_energy_eV": {"r²SCAN": 291.41, "HSE06": 291.43, "PBEsol": 291.3}, "shifts": [{"from": "free Si(nPr)(OMe)3's C bonded to 3 H and O", "eV": {"r²SCAN": -0.7, "HSE06": -0.7, "PBEsol": -0.75}, "initial-state_part_in_r²SCAN_eV": 0.23, "final-state_part_in_r²SCAN_eV": -0.93}], "in_r²SCAN": {"bader_charge_without_and_with_the_hole_e": [0.48, -0.57], "species'_gain_of_bader_electrons_with_the_hole": 0.05, "range_of_the_like_atoms'_initial-state_shifts_from_this_one_eV": [-0.09, 0.2], "correction_for_the_hole's_images_already_included_eV": 2.55}}, {"line": "C 1s", "atom": "C4", "which_is": "C in Si(nPr)(OMe)3 (which has no bond to the surface), bonded to 2 H, C and Si", "atoms_like_it_with_itself": 1, "bond_lengths_ang": {"H": [1.1, 1.1], "C": [1.53], "Si": [1.85]}, "height_over_the_clean_face's_outermost_heavy_atom_ang": 2.9, "binding_energy_eV": {"r²SCAN": 288.99, "HSE06": 289.04, "PBEsol": 289.05}, "shifts": [{"from": "free Si(nPr)(OMe)3's C bonded to 2 H, C and Si", "eV": {"r²SCAN": -0.79, "HSE06": -0.79, "PBEsol": -0.84}, "initial-state_part_in_r²SCAN_eV": 0.09, "final-state_part_in_r²SCAN_eV": -0.88}], "in_r²SCAN": {"bader_charge_without_and_with_the_hole_e": [-0.74, -1.4], "species'_gain_of_bader_electrons_with_the_hole": 0.05, "correction_for_the_hole's_images_already_included_eV": 2.57}}, {"line": "C 1s", "atom": "C5", "which_is": "C in Si(nPr)(OMe)3 (which has no bond to the surface), bonded to 3 H and C", "atoms_like_it_with_itself": 1, "bond_lengths_ang": {"H": [1.09, 1.09, 1.09], "C": [1.52]}, "height_over_the_clean_face's_outermost_heavy_atom_ang": 2.7, "binding_energy_eV": {"r²SCAN": 289.37, "HSE06": 289.38, "PBEsol": 289.35}, "shifts": [{"from": "free Si(nPr)(OMe)3's C bonded to 3 H and C", "eV": {"r²SCAN": -1.05, "HSE06": -1.06, "PBEsol": -1.11}, "initial-state_part_in_r²SCAN_eV": -0.13, "final-state_part_in_r²SCAN_eV": -0.92}], "in_r²SCAN": {"bader_charge_without_and_with_the_hole_e": [-0.03, -1.11], "species'_gain_of_bader_electrons_with_the_hole": 0.05, "correction_for_the_hole's_images_already_included_eV": 2.55}}, {"line": "C 1s", "atom": "C6", "which_is": "C in Si(nPr)(OMe)3 (which has no bond to the surface), bonded to 2 H and 2 C", "atoms_like_it_with_itself": 1, "bond_lengths_ang": {"H": [1.1, 1.1], "C": [1.52, 1.53]}, "height_over_the_clean_face's_outermost_heavy_atom_ang": 3.2, "binding_energy_eV": {"r²SCAN": 289.77, "HSE06": 289.79, "PBEsol": 289.79}, "shifts": [{"from": "free Si(nPr)(OMe)3's C bonded to 2 H and 2 C", "eV": {"r²SCAN": -0.8, "HSE06": -0.81, "PBEsol": -0.85}, "initial-state_part_in_r²SCAN_eV": 0.02, "final-state_part_in_r²SCAN_eV": -0.82}], "in_r²SCAN": {"bader_charge_without_and_with_the_hole_e": [0.06, -1.07], "species'_gain_of_bader_electrons_with_the_hole": 0.05, "correction_for_the_hole's_images_already_included_eV": 2.6}}], "agreement_of_the_functionals": {"shifts_whose_sign_they_agree_on": 7, "shifts_whose_sign_they_disagree_on": 0, "their_mean_span": "0.05 eV, or 6% of the shifts' mean size"}, "clean_face's_top_atoms'_binding_energies_in_r²SCAN_eV": ["Si bonded to 4 N, 1.4 Å deep: 104.83", "Si bonded to 4 N, 2.9 Å deep: 104.71"], "structure": {"about": "In Å, with z along the outward normal. The atoms with lines are numbered, and the rest of the species and the slab's nearest atoms follow.", "cell_ang": [[13.158, 0.0, 0.0], [-6.579, 11.395, 0.0], [0.0, 0.0, 26.0]], "atoms": ["Si1 0.00 0.00 0.00", "O2 0.29 -0.42 1.56", "C3 2.04 -1.78 -0.54", "C4 0.45 1.75 -0.38", "C5 2.25 3.53 -0.55", "C6 1.90 2.13 -0.07", "H 3.28 3.80 -0.30", "H 2.13 3.62 -1.63", "H 1.59 4.27 -0.08", "H 2.58 1.41 -0.56", "H 2.09 2.03 1.00", "H -0.23 2.43 0.16", "H 0.25 1.92 -1.44", "C -0.26 0.31 2.65", "H 0.16 1.32 2.69", "H 0.00 -0.21 3.57", "H -1.35 0.38 2.57", "C -2.32 -1.35 -0.47", "O -1.57 -0.14 -0.41", "H -3.24 -1.15 -1.02", "H -1.76 -2.14 -1.00", "H -2.57 -1.70 0.53", "O 0.84 -1.08 -0.89", "H 2.91 -1.16 -0.75", "H 2.03 -2.05 0.52", "H 2.09 -2.68 -1.16", "H -1.70 0.57 -2.40", "H -0.01 -2.27 -2.44", "H 1.72 0.27 -2.43", "H -0.46 3.79 -3.13", "H 0.70 2.24 -4.07", "H 3.81 -2.18 -3.15", "H 3.09 0.89 -3.16", "H -3.49 -2.90 -3.14", "H 4.98 4.44 -2.41", "N 2.11 0.69 -3.27", "H 3.82 5.41 -3.13", "N -0.12 -2.84 -3.27", "H 1.90 5.18 -4.07", "H 1.89 -2.41 -4.08", "H -0.21 5.27 -2.41", "H -0.43 -3.78 -3.07", "N -0.14 4.74 -3.26", "N 4.48 4.66 -3.26", "H -2.72 -1.13 -4.07", "N -2.11 0.86 -3.28", "H 3.85 2.67 -4.07", "H -4.88 -3.46 -2.40", "H 4.99 -3.10 -2.40", "N 4.48 -2.93 -3.26"]}, "run_times": ["the ground state of a slab in VASP, in PBEsol and then r²SCAN and then HSE06, with its answer to a field (185 atoms): 1,669 s on 16 vCPUs (AMD EPYC).", "a core hole of a slab in VASP, in PBEsol and then r²SCAN and then HSE06, 6 runs (185 atoms): 998 to 1,705 s each on 16 vCPUs (AMD EPYC, Intel Xeon)."]}